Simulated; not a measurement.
{"material": "amorphous Al₀.₈Mg₀.₂O₁.₄ on Ge", "family": "amorphous insulators on silicon, germanium and other cubic channels", "design": {"channel": "Ge", "host": "Al", "guest": "Mg", "share": 0.2, "nitrogen": 0}, "what": "one cell of amorphous Al₀.₈Mg₀.₂O₁.₄", "formula": "Al40Mg10O70", "method": "Quenched from the melt with the learned potential PET-MAD, which also gave the vibrations, and relaxed with its cell in r²SCAN (our DFT code). The gap with vibrations is from one snapshot, so its difference from the gap at rest is noisy. A gap is at Γ. It passes over one filled level for every 20 anions, and up to as many empty ones that are spread over fewer than ten atoms. Our DFT code is version 0.2.0, and VASP is version 6.6.1, in our patched build r10. PET-MAD gives forces in two ways, as the gradient of its energy and by a quicker direct prediction, which needn't agree with it. This cell was quenched with the gradient, and the glasses in the method's own check against measurements with the direct forces. The optical permittivity is from r²SCAN in VASP.", "check_against_measurements": {"summary": "This method failed its check, against internal photoemission from one group on 12 channels and photoemission from seven groups on silicon. Between channels, a change in the insulator's conduction edge over the channel's valence edge was 0.68 eV off (root mean square), where 0.5 was allowed and predicting no change gives 0.70. A change of insulator was 0.69 eV off for electrons, against 0.64, and 0.87 for holes, against 0.92. Without silica, both were about twice as far off as predicting no change. Against internal photoemission, the conduction edges of insulators other than silica lay 0.5 eV too low on silicon, on average, and 0.5 eV too high on germanium. Barriers for holes were 0.7 eV too high on average, and Al₂O₃'s and HfO₂'s on silicon 0.9 to 2.3 eV too high. Nine of the alloy channels weren't compared, SiGe among them. The channel's gap, which the barrier for electrons subtracts, is unchecked, as are the density, the permittivity and the bonds.", "properties": {}}, "caveats": ["By our own rule, a cell is partly crystallised if its cations' strongest Bragg peak is over half a perfect crystal's. Glassy ones have 0.15 to 0.4 of it, and some lie between.", "The hybrid's gaps of these glasses can miss those of real films by about 2 eV either way. Silica's is 9.9 eV against a measured 8.9 (Afanas'ev and Stesmans, 2000)."], "quench_ps": 13.8, "partly_crystallised": false, "density_g_cm3": 2.941, "optical_permittivity_zz": 2.671, "gap_ev": {"r2scan": 4.218, "hse06": 5.29, "dielectric_dependent_pbe0": 7.267, "dielectric_dependent_pbe0_with_vibrations": 6.928}, "cations": {"Al": {"anions_around": 4.45, "median_bond_angstrom": 1.807}, "Mg": {"anions_around": 5.2, "median_bond_angstrom": 2.05}}, "largest_force_left_ev_angstrom": 0.033, "structure_from_learned_potential": {"lattice_angstrom": [[11.14, 0.0, 0.0], [0.0, 11.14, 0.0], [0.0, 0.0, 11.14]], "sites_fractional": [["O", 0.395, 0.618, 0.5726], ["O", 0.176, 0.967, 0.9053], ["Mg", 0.4811, 0.4802, 0.5012], ["O", 0.6934, 0.1321, 0.5331], ["O", 0.3237, 0.7951, 0.9687], ["Al", 0.4188, 0.1671, 0.7668], ["Al", 0.658, 0.8973, 0.2153], ["O", 0.8933, 0.4061, 0.9038], ["O", 0.4994, 0.4654, 0.6994], ["Mg", 0.8093, 0.0341, 0.0765], ["O", 0.2797, 0.1972, 0.2949], ["O", 0.5147, 0.7507, 0.6931], ["Al", 0.7282, 0.5353, 0.557], ["O", 0.9466, 0.6598, 0.2676], ["Al", 0.5905, 0.1416, 0.2562], ["O", 0.5137, 0.8422, 0.1565], ["Al", 0.6683, 0.384, 0.3324], ["O", 0.4743, 0.2103, 0.6295], ["O", 0.3719, 0.0061, 0.7414], ["Al", 0.0022, 0.3192, 0.5082], ["Al", 0.5043, 0.7309, 0.5199], ["Mg", 0.3397, 0.8817, 0.1339], ["Al", 0.4148, 0.276, 0.0268], ["Al", 0.7632, 0.3191, 0.9183], ["Al", 0.0426, 0.0941, 0.5054], ["O", 0.8759, 0.6577, 0.9602], ["O", 0.6567, 0.0023, 0.3448], ["O", 0.1044, 0.7967, 0.3757], ["Al", 0.2406, 0.6758, 0.9049], ["O", 0.6094, 0.6156, 0.4991], ["Mg", 0.0178, 0.6113, 0.4398], ["O", 0.5013, 0.1868, 0.3884], ["O", 0.8249, 0.9595, 0.4911], ["Al", 0.8025, 0.0987, 0.3785], ["O", 0.1879, 0.5677, 0.0069], ["Al", 0.8612, 0.9441, 0.6503], ["Mg", 0.0121, 0.5435, 0.9503], ["O", 0.8129, 0.177, 0.9634], ["O", 0.1009, 0.0366, 0.3674], ["O", 0.6789, 0.7463, 0.2955], ["Al", 0.0696, 0.7451, 0.2288], ["Al", 0.2629, 0.0548, 0.3572], ["Al", 0.1767, 0.2927, 0.8543], ["Al", 0.2925, 0.5432, 0.1277], ["O", 0.0936, 0.7504, 0.8802], ["Al", 0.2171, 0.4589, 0.3892], ["O", 0.1106, 0.1132, 0.1306], ["O", 0.4687, 0.612, 0.8941], ["O", 0.9553, 0.5864, 0.7597], ["O", 0.883, 0.0489, 0.2436], ["Al", 0.0324, 0.0137, 0.2226], ["O", 0.8899, 0.8015, 0.7268], ["Al", 0.6613, 0.9716, 0.5158], ["Al", 0.1153, 0.8543, 0.5183], ["Al", 0.4403, 0.6106, 0.7362], ["O", 0.9133, 0.3624, 0.6292], ["O", 0.5121, 0.9016, 0.5206], ["O", 0.6321, 0.6446, 0.0775], ["O", 0.2998, 0.0656, 0.509], ["O", 0.6381, 0.0493, 0.1328], ["Al", 0.6279, 0.4369, 0.7793], ["Al", 0.5291, 0.5278, 0.019], ["O", 0.2987, 0.9136, 0.2973], ["Al", 0.279, 0.7541, 0.3487], ["O", 0.6617, 0.3804, 0.5055], ["O", 0.2836, 0.2437, 0.755], ["O", 0.2745, 0.8296, 0.5472], ["O", 0.6945, 0.7565, 0.8706], ["O", 0.0358, 0.9623, 0.5937], ["O", 0.7669, 0.8606, 0.1041], ["Al", 0.7961, 0.6349, 0.3237], ["O", 0.5143, 0.9121, 0.8941], ["O", 0.4321, 0.6168, 0.1394], ["O", 0.1075, 0.4231, 0.8142], ["Al", 0.3408, 0.9358, 0.8884], ["Al", 0.0244, 0.7235, 0.7398], ["O", 0.694, 0.9296, 0.674], ["O", 0.9171, 0.1875, 0.4602], ["Al", 0.9598, 0.4286, 0.7617], ["O", 0.2522, 0.2556, 0.0026], ["O", 0.4839, 0.1937, 0.9079], ["O", 0.0735, 0.1784, 0.8917], ["O", 0.4044, 0.4291, 0.0414], ["Mg", 0.5038, 0.7568, 0.9911], ["Al", 0.7537, 0.7299, 0.0231], ["Al", 0.8133, 0.6664, 0.8041], ["O", 0.2744, 0.6491, 0.7528], ["Al", 0.5782, 0.2336, 0.5189], ["Al", 0.9306, 0.1109, 0.8737], ["Al", 0.6061, 0.8489, 0.7762], ["Al", 0.4076, 0.2961, 0.3144], ["O", 0.7489, 0.4972, 0.2733], ["O", 0.0608, 0.8727, 0.1334], ["O", 0.9335, 0.9747, 0.9528], ["Mg", 0.8017, 0.2192, 0.6446], ["Al", 0.5341, 0.696, 0.2334], ["O", 0.2201, 0.6896, 0.2088], ["O", 0.1175, 0.2231, 0.5534], ["Al", 0.3755, 0.9547, 0.5864], ["O", 0.7086, 0.3021, 0.7672], ["O", 0.3454, 0.0295, 0.0254], ["O", 0.2156, 0.6113, 0.4384], ["O", 0.5134, 0.4173, 0.3228], ["O", 0.4366, 0.7187, 0.3649], ["Al", 0.0565, 0.8824, 0.9675], ["Mg", 0.1834, 0.2697, 0.174], ["O", 0.3308, 0.3721, 0.4571], ["O", 0.7298, 0.5515, 0.7187], ["O", 0.4771, 0.2266, 0.1655], ["Al", 0.2498, 0.6685, 0.5925], ["O", 0.0903, 0.7144, 0.5991], ["O", 0.7163, 0.2322, 0.303], ["Al", 0.1884, 0.1013, 0.9933], ["Mg", 0.2919, 0.2375, 0.5729], ["Mg", 0.525, 0.0513, 0.0056], ["O", 0.6377, 0.4262, 0.9429], ["O", 0.8469, 0.6003, 0.4774], ["O", 0.2402, 0.4316, 0.2328], ["O", 0.8856, 0.087, 0.7246], ["O", 0.0643, 0.4345, 0.4251]]}, "structure_after_r2scan": {"lattice_angstrom": [[11.276, -0.011, 0.019], [-0.011, 11.136, -0.146], [0.019, -0.146, 10.982]], "sites_fractional": [["O", 0.3966, 0.6178, 0.5706], ["O", 0.1765, 0.9633, 0.9034], ["Mg", 0.4829, 0.481, 0.4984], ["O", 0.6937, 0.1337, 0.5335], ["O", 0.3251, 0.792, 0.9652], ["Al", 0.4162, 0.167, 0.7658], ["Al", 0.6581, 0.898, 0.2153], ["O", 0.891, 0.4064, 0.9053], ["O", 0.5017, 0.4639, 0.6939], ["Mg", 0.8079, 0.0346, 0.0751], ["O", 0.2826, 0.1961, 0.2931], ["O", 0.5155, 0.7504, 0.6935], ["Al", 0.7268, 0.5377, 0.5553], ["O", 0.9467, 0.6617, 0.2673], ["Al", 0.5925, 0.1424, 0.2555], ["O", 0.5146, 0.8437, 0.1573], ["Al", 0.6692, 0.3844, 0.3307], ["O", 0.4735, 0.2081, 0.6285], ["O", 0.3711, 0.0061, 0.7417], ["Al", 0.0037, 0.3182, 0.5073], ["Al", 0.5049, 0.7312, 0.5199], ["Mg", 0.3406, 0.8781, 0.1335], ["Al", 0.4127, 0.2769, 0.0265], ["Al", 0.7618, 0.3196, 0.9181], ["Al", 0.0419, 0.093, 0.5071], ["O", 0.8722, 0.657, 0.9606], ["O", 0.6576, 0.0042, 0.3449], ["O", 0.1066, 0.7965, 0.3796], ["Al", 0.2348, 0.6754, 0.9048], ["O", 0.6101, 0.6169, 0.4967], ["Mg", 0.0165, 0.6102, 0.4392], ["O", 0.5044, 0.1885, 0.3883], ["O", 0.8231, 0.9589, 0.4906], ["Al", 0.8014, 0.0989, 0.379], ["O", 0.1863, 0.5672, 0.0062], ["Al", 0.8601, 0.9426, 0.6505], ["Mg", 0.0084, 0.5432, 0.9571], ["O", 0.8136, 0.1791, 0.9639], ["O", 0.1006, 0.04, 0.3649], ["O", 0.6789, 0.7484, 0.2967], ["Al", 0.0707, 0.7461, 0.2303], ["Al", 0.2605, 0.055, 0.3551], ["Al", 0.1754, 0.2925, 0.8547], ["Al", 0.2916, 0.5442, 0.1268], ["O", 0.0909, 0.7486, 0.8819], ["Al", 0.2176, 0.458, 0.3894], ["O", 0.1089, 0.1135, 0.1293], ["O", 0.4791, 0.6082, 0.8912], ["O", 0.9523, 0.5853, 0.7575], ["O", 0.8827, 0.0506, 0.2427], ["Al", 0.0301, 0.0162, 0.2209], ["O", 0.8886, 0.8008, 0.7263], ["Al", 0.662, 0.972, 0.5167], ["Al", 0.1193, 0.8524, 0.5254], ["Al", 0.4428, 0.6091, 0.7347], ["O", 0.9135, 0.3623, 0.6285], ["O", 0.5139, 0.9029, 0.5216], ["O", 0.6308, 0.6448, 0.0804], ["O", 0.2988, 0.0653, 0.5085], ["O", 0.6383, 0.0487, 0.1303], ["Al", 0.6263, 0.4378, 0.7797], ["Al", 0.5277, 0.5272, 0.0203], ["O", 0.298, 0.9121, 0.2982], ["Al", 0.2796, 0.7541, 0.3505], ["O", 0.6621, 0.3821, 0.5045], ["O", 0.2836, 0.2448, 0.7548], ["O", 0.2771, 0.8285, 0.5494], ["O", 0.6944, 0.7588, 0.872], ["O", 0.0349, 0.9619, 0.5938], ["O", 0.7681, 0.8616, 0.1056], ["Al", 0.7961, 0.6379, 0.3241], ["O", 0.5128, 0.9122, 0.8945], ["O", 0.4303, 0.6196, 0.138], ["O", 0.1044, 0.4212, 0.8163], ["Al", 0.3413, 0.9334, 0.8874], ["Al", 0.0202, 0.7218, 0.7406], ["O", 0.6948, 0.9298, 0.6758], ["O", 0.9173, 0.1854, 0.4621], ["Al", 0.9592, 0.4282, 0.7634], ["O", 0.2522, 0.2542, 0.0034], ["O", 0.4819, 0.1932, 0.9074], ["O", 0.0752, 0.1768, 0.8907], ["O", 0.4023, 0.4298, 0.0398], ["Mg", 0.5054, 0.7562, 0.9881], ["Al", 0.7515, 0.7289, 0.0254], ["Al", 0.8116, 0.6664, 0.8038], ["O", 0.2779, 0.6442, 0.754], ["Al", 0.5801, 0.2355, 0.522], ["Al", 0.9322, 0.1125, 0.8753], ["Al", 0.6067, 0.8494, 0.7768], ["Al", 0.4106, 0.2935, 0.314], ["O", 0.7508, 0.4973, 0.2745], ["O", 0.0604, 0.8723, 0.1345], ["O", 0.9358, 0.977, 0.9533], ["Mg", 0.8052, 0.2186, 0.6435], ["Al", 0.5348, 0.6983, 0.2327], ["O", 0.2194, 0.6899, 0.2082], ["O", 0.1175, 0.2238, 0.5533], ["Al", 0.3766, 0.9565, 0.5837], ["O", 0.7086, 0.3036, 0.7645], ["O", 0.343, 0.028, 0.0268], ["O", 0.2171, 0.6105, 0.4385], ["O", 0.5152, 0.4157, 0.3205], ["O", 0.4362, 0.7203, 0.365], ["Al", 0.0562, 0.884, 0.9681], ["Mg", 0.1822, 0.2694, 0.1762], ["O", 0.3315, 0.3726, 0.4554], ["O", 0.7272, 0.5522, 0.7192], ["O", 0.4784, 0.2247, 0.1626], ["Al", 0.2525, 0.6669, 0.5938], ["O", 0.0948, 0.7138, 0.6038], ["O", 0.7175, 0.2326, 0.3013], ["Al", 0.1894, 0.1, 0.9919], ["Mg", 0.2914, 0.2388, 0.5716], ["Mg", 0.5206, 0.0545, 0.008], ["O", 0.6362, 0.4239, 0.9457], ["O", 0.8465, 0.6042, 0.4791], ["O", 0.2377, 0.4328, 0.2305], ["O", 0.8854, 0.0872, 0.7249], ["O", 0.066, 0.433, 0.4251]]}, "run_times": ["r²SCAN and HSE06 on the channel's crystal in our DFT code (8 atoms): 44 s on 16 vCPUs (Intel Xeon).", "melt and quench of the insulator on the channel with PET-MAD, 10 runs (260 atoms): 625 to 1,702 s each on 16 vCPUs (AMD EPYC, Intel Xeon).", "r²SCAN relaxation of the stack in our DFT code, 10 runs (260 atoms): 230 to 518 s each on 16 vCPUs (AMD EPYC, Intel Xeon).", "melt, quench and vibrations of the glass with PET-MAD, on its energy's gradient, 6 runs (120 atoms): 5,809 to 6,019 s each on 4 vCPUs (AMD EPYC).", "r²SCAN relaxation of the glass in our DFT code, 6 runs (120 atoms): 62 to 354 s each on 16 vCPUs (AMD EPYC, Intel Xeon).", "levels of the glass in our DFT code, once with HSE06 and twice with dielectric-dependent PBE0, 6 runs (120 atoms): 157 to 385 s each on 16 vCPUs (AMD EPYC, Intel Xeon)."]}